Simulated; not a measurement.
{"formula": "LaCuO2", "space_group": "R-3m", "property": "Seebeck coefficient against doping and temperature", "of": {"carriers": "holes"}, "method": {"name": "Boltzmann equation at a constant relaxation time, on r²SCAN's bands with spin–orbit coupling", "program": "The DFT code and BoltzTraP2 26.3.1", "known_error": "In our only tests with gaps over 1 eV in r²SCAN, on three oxides and TiCoSb, whose gaps reach 2.2 eV, it fell short of all 14 measured coefficients, typically by a third."}, "notes": ["BoltzTraP2 interpolated the bands from 256 k-points that symmetry leaves distinct, and misses further points near the edges by about 1 meV.", "Each mass is that of one parabolic band with as many holes and the same conductivity or Seebeck coefficient.", "The values without an axis are for grains of all orientations side by side.", "While one sign of carrier conducts, the coefficient depends on how the relaxation time changes with energy, and not on its length. The second set of values has scattering in proportion to the density of states, which in doped crystals missed measurements by more, nearly always falling short, and sometimes had the wrong sign.", "Doping only moves the Fermi level in the static crystal's bands, which is crude at 10²¹ per cm³. Phonon drag and polarons are left out, and whether the crystal can be so doped or so heated isn't calculated.", "The remaining notes are on the crystal's structure and ground state.", "r²SCAN binds monovalent Cu in oxides too weakly against divalent Cu and the metal, by about 0.1 eV for each Cu atom in our test against measurement. So it makes Cu₂O unstable against CuO and Cu, though the real one is stable.", "r²SCAN puts Cu's and Ag's filled d levels too high, so such a compound's gap is typically 0.8 to 1.5 eV too narrow, and can close."], "caution": "Some of these results are doubtful; see the notes after them.", "structure": {"cell": {"a": 3.852, "c": 16.89}, "sites": [["La", "3a", 0, 0, 0], ["Cu", "3b", 0, 0, 0.5], ["O", "6c", 0, 0, 0.3937]], "relaxed_in": "r²SCAN", "starting_structure": "a measured one from the Crystallography Open Database"}, "values": {"net_doping_per_cm3": [1e+18, 1e+19, 1e+20, 1e+21], "seebeck_coefficient_microvolt_per_K": {"300 K": [807, 610, 415, 238], "600 K": [900, 702, 504, 307], "900 K": [932, 733, 535, 336]}, "seebeck_coefficient_with_scattering_by_density_of_states_microvolt_per_K": {"300 K": [643, 445, 253, 101], "600 K": [811, 613, 416, 232], "900 K": [888, 690, 492, 299]}, "seebeck_coefficient_by_axis_microvolt_per_K": {"a": {"300 K": [833, 635, 440, 256], "600 K": [912, 713, 515, 317], "900 K": [940, 742, 544, 345]}, "c": {"300 K": [793, 595, 401, 227], "600 K": [893, 694, 496, 300], "900 K": [925, 726, 528, 330]}}, "conductivity_over_relaxation_time_1e18_per_ohm_m_s": {"300 K": [0.0078, 0.078, 0.77, 7.2], "600 K": [0.0057, 0.057, 0.57, 5.6], "900 K": [0.0048, 0.048, 0.48, 4.7]}, "conductivity_over_relaxation_time_by_axis_1e18_per_ohm_m_s": {"a": {"300 K": [0.0042, 0.042, 0.42, 4.1], "600 K": [0.0035, 0.035, 0.35, 3.5], "900 K": [0.0031, 0.031, 0.31, 3.1]}, "c": {"300 K": [0.015, 0.15, 1.5, 13], "600 K": [0.01, 0.1, 1.0, 9.8], "900 K": [0.0082, 0.082, 0.82, 8.1]}}, "fermi_level_below_the_valence_band_top_eV": {"300 K": [-0.16, -0.1, -0.04, 0.03], "600 K": [-0.4, -0.28, -0.16, -0.04], "900 K": [-0.66, -0.48, -0.31, -0.12]}, "conductivity_mass_in_electron_masses": {"300 K": [3.6, 3.6, 3.6, 3.9], "600 K": [4.9, 4.9, 4.9, 5.0], "900 K": [5.9, 5.9, 5.9, 5.9]}, "seebeck_mass_in_electron_masses": {"300 K": [11, 11, 12, 13], "600 K": [12, 12, 12, 12], "900 K": [9.9, 9.9, 9.9, 9.8]}, "highest_power_factor_over_relaxation_time_1e10_W_per_m_K2_s": {"300 K": 41, "600 K": 53, "900 K": 54}, "doping_at_that_power_factor_per_cm3": {"300 K": 1e+21, "600 K": 1e+21, "900 K": 1e+21}, "seebeck_coefficient_at_that_power_factor_microvolt_per_K": {"300 K": 238, "600 K": 307, "900 K": 336}, "gap_of_these_bands_eV": 2.68}, "ground_state": {"method": "r²SCAN", "program": "dft", "energy_above_hull_meV_per_atom": 19, "magnetic_order": "none"}, "notes_on_the_results": {"notes": ["The bands have a gap of 2.68 eV, against a gap of 2.74 eV without spin–orbit coupling. r²SCAN puts empty f bands too low and filled ones too high, so these results would be unreliable if the narrow f bands of La lay near a band edge, which this calculation doesn't tell.", "Within 0.3 eV of their top, the valence bands have maxima at the zone-boundary point k = (0, 0, 1.5) (one valley), at the zone-boundary point k = (0.5, 0, 0.5) (3 valleys, 0.04 eV lower), at the zone-boundary point k = (0.5, 0, 0.5) (3 valleys, 0.09 eV lower) and at the zone-boundary point k = (0, 0, 1.5) (one valley, 0.11 eV lower). Here k is in the reciprocal axes of the conventional cell. Valleys with a barrier of under 15 meV between them count as one.", "The highest power factor is sought among the dopings of 10¹⁷ to 10²¹ per cm³ that give the coefficient the carriers' own sign, and leave the Fermi level within 0.5 eV of the gap. At 300, 600 and 900 K it is still rising at one of those limits."]}, "run_times": {"this_property": ["r²SCAN+SOC single point with band energies, 2 runs (4 atoms, 196 k-points): 17 s (bands at 47 k-points) and 26 s (bands at 72 k-points) on 4 vCPUs (AMD EPYC).", "r²SCAN+SOC single point with band energies (4 atoms, 196 k-points, bands at 169 k-points): 19 s on 16 vCPUs (AMD EPYC).", "BoltzTraP2, band interpolation and Boltzmann transport (4 atoms, 6 bands, 256 irreducible k-points): 7 s on 4 vCPUs (AMD EPYC).", "BoltzTraP2, band interpolation and search for valleys (4 atoms, 6 bands, 256 irreducible k-points): 4 s on 4 vCPUs (AMD EPYC).", "Together these used 8.7 vCPU-minutes."]}}